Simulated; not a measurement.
{"formula": "Sr6BiO8", "space_group": "Fm-3m", "property": "orbital make-up of the electronic states", "method": {"name": "r²SCAN, with Löwdin's projections of the states", "program": "our DFT code", "known_error": "In our tests on 61 crystals, our DFT code and VASP agreed within 0.05 eV on a centre and 1 point on a share nine times in ten, but another choice of orbitals often changes a share by 10 to 60% of itself, and typically moves a centre by 0.1 eV, or by 0.3 for an early metal's d and 0.7 for a metal's p."}, "notes": ["Our DFT code projects the states on free atoms' orbitals, made orthogonal by Löwdin's method, and our own script averages over energy, so counts and shares are approximate.", "A shell's centre is the mean energy of the middle 80% of its filled states, over all its element's atoms, and its marks are the means around their 10% and 90% points. Its count includes its share of the bonds, so a formally empty shell has one too.", "What a shell has below the lowest energy that is counted, as in the 2s bands of N, O and F, is left out, so its count can be short.", "Energies are from the Fermi level, and states are counted down to −12 eV, or −17 for Bi 6s. A shell may have gaps between its marks, so its centre is a mean and needn't be a level. Weight in a distant band can pull a mark far out, and the centre too.", "Densities of states are of both spins, and are converged to about 5%, except beside narrow peaks and in dips. Those at the Fermi level are averaged over about 0.1 eV, so beside a steep edge they take in its tail.", "The rest of the states lies in shells that aren't named, such as most elements' outer s, or in no orbital, as between the atoms. Most metals' empty p shells aren't projected on, so their neighbours' counts and shares take in part of that weight.", "The empty d shell of Sr is projected on for the shares, and not for the counts.", "The d shell of Sr is wide enough to take in part of the neighbours' states, so its weight at the Fermi level can be too high.", "These states are calculated without spin–orbit coupling, which would split Bi 6p.", "The remaining notes are on the crystal's structure and ground state.", "Without a U, r²SCAN can turn an insulating oxide or halide with moments into a metal.", "r²SCAN can give a metal moments that are too large, or that the real one lacks, and can choose the wrong order."], "caution": "The crystal's structure or ground state is in some doubt; see the notes after the results.", "structure": {"cell": {"a": 10.247}, "sites": [["Sr", "24d", 0, 0.25, 0.25], ["Bi", "4a", 0, 0, 0], ["O", "8c", 0.25, 0.25, 0.25], ["O", "24e", 0.2218, 0, 0]], "relaxed_in": "r²SCAN", "starting_structure": "a calculated one from the Alexandria database"}, "values": {"filled_shells": {"Bi 6s": {"electrons_per_atom": 1.5, "centre_eV": -9.62, "lower_mark_eV": -10.2, "upper_mark_eV": -3.1}, "Bi 6p": {"electrons_per_atom": 1.4, "centre_eV": -4.61, "lower_mark_eV": -4.8, "upper_mark_eV": -4.4}, "O 2p": {"electrons_per_atom": 5.3, "centre_eV": -2.78, "lower_mark_eV": -4.2, "upper_mark_eV": -2.2}}, "states_at_the_fermi_level_per_eV_per_atom": 0.2, "mean_states_per_eV_per_atom_in_ranges_from_the_fermi_level": {"−1.5 to 0 eV": 0.045, "−0.3 to 0 eV": 0.16, "0 to 0.3 eV": 0.16, "0 to 1.5 eV": 0.044}, "shares_at_the_fermi_level_percent": {"O 2p": 62, "Bi 6s": 24, "Sr 4d": 8, "the rest": 6}, "states_at_the_fermi_level_per_eV_per_atom_of_its_element": {"Sr 4d": 0.038, "Bi 6s": 0.7, "Bi 6p": 0.002, "O 2p": 0.23}}, "ground_state": {"method": "r²SCAN", "program": "our DFT code", "energy_above_hull_meV_per_atom": 34, "magnetic_order": "ferromagnetic", "kind_of_order_is_decided_in_this_method": false}, "notes_on_the_results": {"notes": ["Within 1.5 eV of the Fermi level the density of states, per eV and atom and averaged over about 0.1 eV, is highest (0.20) at −0.05 eV. It stays above half of that from −0.28 to +0.38 eV. Within 1.5 eV of the Fermi level it is lowest (0.000) at the upper end of that range.", "The remaining notes are on the crystal's structure and ground state.", "The magnetic order is undecided, since the lowest states are too close to rank with confidence.", "The ground state's Fermi level lies about 1.0 eV above a gap of about 1.0 eV, with 1 electron between them for every 15 atoms, and about 0.5 eV below a gap of about 2.3 eV, with 1 hole between them for every 15 atoms.", "By the formula's charges, its Bi has a partly filled s shell, so in the real crystal those ions may split into two valences, and have no moments. In our tests the lowest forms of BaBiO₃, SrBiO₃ and BiO₂ had two Bi sites and no moments."]}, "run_times": {"this_property": ["Our DFT code, r²SCAN single point with density of states, 4 runs (15 atoms, 11×11×11 k-mesh for the density of states, spin-polarised): from 25 s (6×6×6 k-mesh) to 38 s (9×9×9 k-mesh) on 16 vCPUs (AMD EPYC), summing to 2.2 min.", "Of these, the runs added for the analysis of the shells (methods run: r²SCAN) used 17 vCPU-minutes.", "Of these, the runs added for the analysis of the Fermi level (methods run: r²SCAN) used 18 vCPU-minutes.", "A calculation may also rest on runs that weren't added for it."]}}